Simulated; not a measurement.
{"material": "amorphous Zn₅₇Sn₄₃ oxide", "nominal_atomic_percent": {"O": 58.85, "Sn": 17.7, "Zn": 23.46}, "how_its_cells_were_made": "The learned potential PET-MAD-S 1.6 cooled 6 melts of about 102 atoms (starting temperature 2900 to 3500 K) at 64 to 78 K/ps, with its pressure corrected to DFT's, to 45% of their starting temperature, and then to 300 K in a few ps. VASP, in r²SCAN+rVV10 without spin, then relaxed each glass's atoms and volume at 0 K. Springs kept the hot anions from pairing. So fast a quench leaves more disorder than a real glass has, and the composition may really crystallise or unmix.", "cell": "Number 4 of 6. One cell's values scatter about the glass's.", "atoms_in_the_cell": {"O": 59, "Sn": 18, "Zn": 23}, "structure": {"method": "A learned potential's quench, last relaxed in r²SCAN+rVV10 by our DFT code.", "cubic_cell_side_angstrom": 10.761, "positions_angstrom": {"O": [[4.71, 5.62, 10.32], [9.16, 8.88, 9.67], [3.48, 0.22, 0.44], [1.86, 3.94, 1.67], [7.61, 8.88, 5.86], [4.8, 3.88, 7.75], [8.83, 4.6, 5.28], [5.0, 10.65, 6.53], [3.56, 6.46, 2.55], [8.41, 6.89, 7.38], [3.95, 2.82, 0.64], [7.85, 4.02, 8.07], [5.99, 7.99, 2.05], [9.0, 4.95, 2.31], [3.17, 1.49, 3.16], [0.33, 6.74, 6.42], [1.19, 2.09, 10.34], [6.68, 1.9, 6.8], [2.64, 2.29, 7.21], [7.47, 10.29, 7.99], [2.46, 8.9, 5.64], [3.64, 9.27, 2.86], [4.81, 1.12, 8.96], [6.22, 5.04, 5.44], [0.5, 3.1, 4.84], [1.0, 8.75, 3.26], [5.79, 6.32, 7.75], [10.41, 6.16, 9.5], [8.57, 10.21, 2.14], [6.26, 0.22, 4.12], [9.64, 3.7, 10.47], [3.59, 8.2, 0.25], [6.01, 1.37, 1.93], [1.02, 6.57, 1.04], [0.57, 1.01, 1.99], [8.6, 2.33, 1.74], [4.98, 7.41, 5.49], [7.48, 5.61, 10.28], [9.48, 7.86, 1.52], [6.2, 10.34, 10.71], [0.49, 4.43, 7.44], [1.4, 8.0, 9.14], [10.37, 1.95, 7.72], [6.35, 4.73, 2.03], [1.9, 4.62, 9.52], [1.4, 0.61, 5.24], [1.67, 0.0, 8.59], [9.16, 0.9, 9.99], [2.85, 4.86, 5.15], [8.72, 0.81, 4.96], [4.31, 2.57, 5.27], [0.69, 5.98, 3.9], [1.1, 9.31, 0.61], [4.17, 8.96, 8.57], [6.61, 3.01, 10.29], [10.29, 9.89, 7.09], [6.94, 2.85, 3.99], [7.65, 6.87, 4.03], [3.15, 6.4, 7.62]], "Sn": [[7.02, 0.08, 6.01], [4.33, 5.38, 6.34], [5.3, 1.5, 0.07], [4.63, 1.89, 7.16], [7.89, 1.12, 3.1], [2.29, 1.83, 1.33], [6.95, 6.95, 5.96], [8.8, 8.82, 7.64], [7.52, 4.86, 3.7], [0.05, 4.88, 5.5], [2.61, 9.61, 9.86], [2.33, 7.96, 1.86], [6.12, 4.68, 9.06], [1.29, 2.86, 8.5], [1.25, 6.2, 8.18], [5.09, 1.84, 3.64], [10.62, 7.85, 10.59], [7.94, 4.06, 0.81]], "Zn": [[7.84, 8.23, 2.48], [8.14, 10.25, 0.05], [10.17, 1.86, 0.64], [10.49, 0.22, 8.78], [5.71, 10.12, 8.75], [4.92, 9.48, 1.25], [0.51, 4.64, 0.29], [4.75, 7.81, 3.62], [10.42, 1.47, 5.65], [3.23, 4.53, 0.2], [2.37, 4.99, 3.26], [7.49, 3.49, 6.2], [1.16, 7.68, 4.95], [8.82, 5.55, 8.77], [2.3, 2.44, 5.14], [2.36, 10.26, 4.0], [1.47, 10.15, 6.75], [10.59, 9.96, 2.2], [4.1, 8.89, 6.57], [5.4, 6.27, 1.31], [8.77, 2.49, 8.89], [10.27, 6.39, 2.48], [4.27, 7.11, 9.12]]}}, "density": {"method": "The volume that VASP's r²SCAN+rVV10 gave after the learned potential's quench.", "known_error": "It was 4% from the measured density (root mean square) in 45 oxide glasses and dense films.", "g_per_cm3": 6.11}, "thermal_conductivity": {"method": "Calculated by the harmonic theory of Allen and Feldman, in r²SCAN+rVV10 without spin, by our plane-wave PAW DFT code. That relaxed the cell's atoms again at its volume, to 0.003 eV/Å, and found its force constants by perturbation theory, at 500 eV and Γ. They were interpolated to 4×4×4 wavevectors, with the long-ranged forces of the Born charges. A mode's diffusivity sums its couplings to the others by the heat flux, and we gave that sum's delta function a Gaussian's standard deviation of 1 meV, which is four spacings of the lower half of the modes. The modes have Bose–Einstein statistics, and the structure is frozen at every temperature. Anharmonicity, the long free paths of sound waves, any electrons' heat and a film's interfaces are left out.", "known_error": "It usually reads low, and it failed its check on films. For about 55 bulk oxide glasses at room temperature, it gave a median 0.8 of the measured value, and 0.65 to 1.1 for eight in ten. About a quarter of those were measured as diffusivities, which we multiplied by our own heat capacities. For 19 oxide and nitride films the median was 0.8 too, but that range was 0.5 to 1.6, and it predicted the changes between one laboratory's films no better than assuming none. In–Zn and In–Ga–Zn oxides read 0.45 to 0.75, and no oxide of Hf or Zr could be checked. Other temperatures are nearly unchecked, and the cold values can be much lower still, as Si₃N₄'s was at 100 K.", "at_300_k_w_per_m_k": 0.787, "along_x_y_and_z_at_300_k_w_per_m_k": [0.78, 0.769, 0.812], "by_temperature_w_per_m_k": {"100 K": 0.446, "150 K": 0.585, "200 K": 0.679, "250 K": 0.743, "300 K": 0.787, "400 K": 0.841, "500 K": 0.869, "600 K": 0.886}}, "dielectric_response": {"method": "Perturbation theory in r²SCAN+rVV10 by our DFT code, on a shifted 2×2×2 mesh, with the ions' part from the harmonic modes at Γ. One soft mode can dominate that part in a cell.", "known_error": "These weren't themselves checked against measurements. In 356 oxide cells both constants were a median 2% above those of a method in VASP, whose static constant erred by about 25% against measured oxides. That one was 1.6 to 1.8 times too high for five of nine films with much La or Zr, and only 0.4 to 0.6 of the four highest measured constants, those of Nb₂O₅, SrTa₂O₆, LaLuO₃ and a bismuth borate.", "electronic_dielectric_constant": 4.17, "static_dielectric_constant": 12.7, "mean_born_charges_e": {"O": -2.05, "Sn": 3.95, "Zn": 2.17}}, "run_times": ["r²SCAN+rVV10 relaxation, perturbation theory with a field and Allen–Feldman sums in our DFT code (100 atoms): 682 s on 16 vCPUs (AMD EPYC)."]}